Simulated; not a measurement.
{"formula": "CsCaYCl6", "space_group": "P312", "property": "refractive index and optical absorption", "method": {"name": "r²SCAN+rVV10 by independent particles, moved to HSE06's gap, without excitons, local fields, phonons or spin–orbit coupling", "program": "dft", "known_error": "In our tests on 54 crystals with direct gaps over 1.2 eV, it missed the refractive index measured below the gap by 3% on average, while Abbe numbers were about a quarter too high, and absorption near the edge was often only half the measured."}, "notes": ["The onsets rest on HSE06's gap, which is too narrow in such halides, and leave out excitons, which lower a real edge and so take back part of that error. In our tests on five, that gap lay from 1.5 eV under the measured edge of absorption to 0.3 above it.", "Coordinates of k are in the reciprocal axes of the conventional cell.", "The remaining notes are on the crystal's structure and ground state.", "The gap of a halide in r²SCAN+rVV10 is typically 25 to 35% too narrow, by our tests."], "structure": {"cell": {"a": 7.054, "c": 7.351}, "sites": [["Cs", "1a", 0, 0, 0], ["Ca", "1d", "1/3", "2/3", 0.5], ["Y", "1f", "2/3", "1/3", 0.5], ["Cl", "6l", 0.3849, 0.0089, 0.7083]], "relaxed_in": "r²SCAN+rVV10", "starting_structure": "a calculated one from the Alexandria database"}, "values": {"refractive_index_at_long_wavelengths": 1.6, "electronic_permittivity": 2.56, "refractive_index_at_589_nm": 1.62, "birefringence_at_long_wavelengths": 0.004, "birefringence_at_589_nm": 0.004, "abbe_number": 44, "onset_of_direct_absorption_at_1_per_μm_eV": 6.96, "onset_above_band_gap_eV": 0.05, "onset_of_direct_absorption_at_10_per_μm_eV": 7.05, "direct_absorption_at_589_nm_per_μm": 0, "efficiency_of_an_ideal_solar_cell_0.5_μm_thick_by_direct_absorption_percent": 0.0}, "ground_state": {"method": "r²SCAN+rVV10", "program": "dft", "energy_above_hull_meV_per_atom": 38, "magnetic_order": "none"}, "notes_on_the_results": {"notes": ["Every transition is moved up by 0.94 eV, which makes the least direct gap 6.95 eV, as in HSE06. The band gap in HSE06 is 6.90 eV, and without phonons nothing is absorbed between the two.", "The transition across r²SCAN+rVV10's least direct gap, at a point near k = (0.43, 0, 0), is weak: its Kane energy 2|p|²/m is 0.08 eV, as a mean over polarisations (0.06 across c and 0.11 along c). The first transition at that point whose mean Kane energy is 1 eV or more lies 0.27 eV higher. But absorption is strong just above that gap, so the transition across the least direct gap doesn't describe the edge.", "Up to 14 eV, the mean ε₂, smoothed by 0.1 eV, has peaks of 4.4 at 7.3 eV, 3.3 at 8.6 eV and 3.7 at 10.1 eV."]}, "run_times": {"this_property": ["HSE06 single point with band energies (9 atoms, 3×3×3 k-mesh, bands at 7 k-points): 26 s on 16 vCPUs (AMD EPYC).", "r²SCAN+rVV10 single point with independent-particle optics (9 atoms, 4×4×4 k-mesh, 105 bands, k·p interpolation between the k-points): 48 s on 4 vCPUs (AMD EPYC).", "r²SCAN+rVV10 single point with independent-particle optics (9 atoms, 4×4×4 k-mesh, 1 k-point for the optics, 44 empty bands): 24 s on 4 vCPUs (AMD EPYC).", "Together these used 12 vCPU-minutes."]}}